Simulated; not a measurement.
{"formula": "CaBi2Se4", "space_group": "Cmcm", "property": "electric field gradients and quadrupole couplings", "method": {"name": "r²SCAN+rVV10", "program": "dft", "known_error": "In our tests on 74 crystals, 83 quadrupole couplings of various elements lay typically 10% from the measured ones, and within 25% four times in five, though small ones can be far off."}, "notes": ["The gradients are for atoms at rest. Vzz is the tensor's principal value of largest size. A coupling is the size of eQVzz/h, for the isotope's tabulated quadrupole moment Q (Stone, IAEA, INDC(NDS)-0833, 2021, and for Bi arXiv:2503.19488). A site's number counts its element's sites in the structure's order. The gradients are calculated with harder PAW data than usual, which can change the gradients at elements other than Bi by about a tenth.", "Spin–orbit coupling is left out, which can move the gradients at and beside Bi. In our tests it moved some heavy elements' by next to nothing, and Bi's in Bi₂Se₃ by over half.", "The remaining notes are on the crystal's structure and ground state.", "The ground state's two gaps alone don't show whether spin–orbit coupling has inverted the bands.", "Without spin–orbit coupling, the gap in r²SCAN+rVV10 of a compound of Pb, Bi or Po can be far wider than the real one, as it is in PbTe and Bi₂Te₃.", "With spin–orbit coupling a gap in r²SCAN+rVV10 is usually too narrow, unless the bands are inverted, so it needn't be nearer the real one than the gap without."], "caution": "Some of these results are doubtful; see the notes after them.", "values": {"sites": {"Ca": {"Vzz_1e21_V_per_m2": 2.58, "asymmetry": 0.47, "isotope": "43Ca", "quadrupole_coupling_size_MHz": 2.54, "highest_NQR_line_MHz": 0.532}, "Bi": {"Vzz_1e21_V_per_m2": -10.3, "asymmetry": 0.24, "Vzz_axis": "towards a neighbouring Se", "isotope": "209Bi", "quadrupole_coupling_size_MHz": 105, "highest_NQR_line_MHz": 17.5}, "Se1": {"Vzz_1e21_V_per_m2": -25.5, "asymmetry": 0.1}, "Se2": {"Vzz_1e21_V_per_m2": -18.5, "asymmetry": 0.95}, "Se3": {"Vzz_1e21_V_per_m2": -8.54, "asymmetry": 0.01}}}, "structure": {"cell": {"a": 4.1, "b": 13.604, "c": 14.118}, "sites": [["Ca", "4c", 0, 0.1145, 0.25], ["Bi", "8f", 0, 0.3654, 0.0734], ["Se", "4a", 0, 0, 0], ["Se", "4c", 0, 0.4649, 0.25], ["Se", "8f", 0, 0.2778, 0.6214]], "relaxed_in": "r²SCAN+rVV10", "starting_structure": "a calculated one from the Alexandria database"}, "ground_state": {"method": "r²SCAN+rVV10", "program": "dft", "energy_above_hull_meV_per_atom": 63, "magnetic_order": "none"}, "notes_on_the_results": {"notes": ["By Löwdin's projections, Bi's p orbital along the axis of Vzz holds 0.78 electrons, and the two across it 0.74 each on average. These counts move charge from anions to cations, so they compare only between sites with like neighbours, and to about 0.03 electron. In our tests an imbalance of under 0.2 electron followed the gradient poorly.", "Where the asymmetry is near 1, Vzz's sign and axis say little.", "The remaining notes are on the crystal's structure and ground state.", "Another structure of this formula, one from Alexandria in space group R-3m, lies 44 meV per atom below the crystal."]}, "run_times": {"this_property": ["r²SCAN+rVV10 single point with electric field gradients (14 atoms, 96 k-points, 800 eV cutoff): 78 s on 4 vCPUs (Intel Xeon).", "r²SCAN+rVV10 single point (14 atoms, 96 k-points): 85 s on 4 vCPUs (Intel Xeon).", "Together these used 11 vCPU-minutes."]}}